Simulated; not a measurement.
{"formula": "WMo3Te2Se6", "space_group": "P-6m2", "property": "refractive index and optical absorption", "method": {"name": "r²SCAN with spin–orbit coupling, by independent particles, with the shift that would give HSE06's gap without the coupling, and without excitons, local fields or phonons", "program": "dft", "known_error": "In our tests it missed 15 measured gaps of compounds of Tl, Pb or Bi by 0.4 eV on average, mostly too low, and eight refractive indices were 4% too high."}, "notes": ["Each transition is smeared by 0.1 eV, which limits how well an onset is placed.", "Local fields would lower the index and the absorption most for light polarised perpendicular to its layers. In our tests on four layered semiconductors, that index less the one within the layers was 0.2 to 0.6 too high, so a large birefringence may be half the real one, and a small one many times too small or of the wrong sign.", "The remaining notes are on the crystal's structure and ground state.", "Without spin–orbit coupling, a narrow gap in r²SCAN+rVV10 of a compound of Sb, Te, Hg or Tl can be too wide as well as too narrow.", "With spin–orbit coupling a gap in r²SCAN+rVV10 is usually too narrow, so it needn't be nearer the real one than the gap without."], "caution": "Some of these results are doubtful; see the notes after them.", "values": {"refractive_index_at_long_wavelengths": 3.74, "electronic_permittivity": 14.0, "refractive_index_at_589_nm": 4.35, "refractive_index_at_589_nm_by_polarisation": {"across c": 4.7, "along c": 3.59}, "birefringence_at_long_wavelengths": 0.792, "birefringence_at_589_nm": 1.105, "abbe_number": null, "onset_of_direct_absorption_at_1_per_μm_eV": 1.23, "onset_above_band_gap_eV": 0.56, "onset_of_direct_absorption_at_10_per_μm_eV": 1.78, "direct_absorption_at_589_nm_per_μm": 17, "efficiency_of_an_ideal_solar_cell_0.5_μm_thick_by_direct_absorption_percent": 14.3}, "structure": {"cell": {"a": 3.362, "c": 26.747}, "sites": [["W", "1a", 0, 0, 0], ["Mo", "1b", 0, 0, 0.5], ["Mo", "2h", "1/3", "2/3", 0.2572], ["Te", "2h", "1/3", "2/3", 0.07], ["Se", "2g", 0, 0, 0.1959], ["Se", "2g", 0, 0, 0.3184], ["Se", "2h", "1/3", "2/3", 0.4387]], "relaxed_in": "r²SCAN+rVV10", "starting_structure": "a calculated one from the Alexandria database"}, "ground_state": {"method": "r²SCAN+rVV10", "program": "dft", "energy_above_hull_meV_per_atom": 44, "magnetic_order": "none"}, "notes_on_the_results": {"notes": ["Every transition is moved up by 0.29 eV, which without the coupling would make the least direct gap 0.89 eV, as in HSE06. The coupling narrows r²SCAN's least direct gap by 0.22 eV, to 0.38 eV, which the shift makes 0.67 eV. It narrows r²SCAN's band gap by 0.22 eV, and the same change turns the 0.89 eV in HSE06 into 0.67 eV.", "Direct absorption that is under 1 per μm, but can still matter in a thick piece, begins at the least direct gap of 0.67 eV.", "Some polarisation reaches 1 per μm at 1.20 eV, and at 1.49 eV all of them do, a spread of 0.29 eV. By axis, it is first reached at 1.20 eV across c and 1.49 eV along c.", "Up to 8 eV, the mean ε₂, smoothed by 0.1 eV, has peaks of 18 at 2.8 eV and 16 at 4.9 eV.", "Light of 589 nm lies above the direct gap, so the index there is the real part of a complex one, which we haven't tested and which can change fast with the wavelength. The mean index rises by 0.4705 from 656 to 486 nm, for an Abbe number of 7.1, which doesn't count, since the crystal absorbs at or near those wavelengths.", "Sunlight (AM1.5G) offers 61.1 mA/cm² above the band gap of 0.67 eV, of which a film 500 nm thick on a mirror, with no reflection at its front, absorbs 40.2. With only the radiative loss of a perfect absorber with that gap, a film's efficiency would be 14.3%.", "Without the coupling, by the same functional and shift, absorption would reach 1 per μm at 1.41 eV, which is 0.52 eV above its band gap of 0.89 eV; the spread between polarisations would be 0.41 eV; at 589 nm the absorption would be 16 per μm and the index 4.42; a film's efficiency would be 18.5%.", "The onsets share the error of HSE06's gap. In our tests on 27 semiconductors to which it gave under 1 eV, HSE06 missed the measured gap by 0.2 eV on average.", "The remaining notes are on the crystal's structure and ground state.", "Another structure of this formula, one from the Materials Project in space group P-6m2 too but with its atoms arranged differently, lies 20 meV per atom below the crystal."]}, "run_times": {"this_property": ["r²SCAN single point, 2 runs (12 atoms): 9 s (49 k-points) and 23 s (242 k-points) on 4 vCPUs (AMD EPYC).", "r²SCAN single point with band energies (12 atoms, 162 k-points, bands at 65 k-points): 15 s on 16 vCPUs (AMD EPYC).", "r²SCAN single point with band energies, 2 runs (12 atoms, 162 k-points): 21 s (bands at 10 k-points) and 22 s (bands at 15 k-points) on 4 vCPUs (AMD EPYC).", "HSE06 single point with band energies (12 atoms, 64 k-points, bands at 5 k-points): 45 s on 16 vCPUs (AMD EPYC).", "HSE06 single point (12 atoms, 64 k-points): 35 s on 16 vCPUs (AMD EPYC).", "r²SCAN+SOC single point with band energies (12 atoms, 64 k-points, with a search for the band edges over many further k-points): 27 s on 16 vCPUs (AMD EPYC).", "r²SCAN+SOC single point with independent-particle optics (12 atoms, 200 k-points, 12,800-point k-mesh for the optics, 324 bands): 36 min on 16 vCPUs (AMD EPYC).", "r²SCAN single point with independent-particle optics (12 atoms, 200 k-points, 12,800-point k-mesh for the optics, 162 bands): 3.9 min on 16 vCPUs (AMD EPYC).", "r²SCAN single point with independent-particle optics (12 atoms, 242 k-points, 162 bands, k·p interpolation between the k-points): 1.8 min on 4 vCPUs (AMD EPYC).", "Together these used 11 vCPU-hours."]}}